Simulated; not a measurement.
{"material": "amorphous Ti₀.₆Ca₀.₄O₁.₆ on monolayer MoS₂", "family": "amorphous insulators on monolayer channels", "design": {"channel": "MoS2", "host": "Ti", "guest": "Ca", "share": 0.4, "nitrogen": 0}, "what": "one periodic stack of amorphous Ti₀.₆Ca₀.₄O₁.₆ and monolayer MoS₂, with two interfaces", "formula": "Ca18Mo12Ti27H8O76S24", "method": "A stack is periodic, with one perfect trigonal prismatic sheet of 12 formula units between the two faces of a film of the insulator. The film was melted and quenched alone by the learned potential PET-MAD, with every mass set to 25 u, and four hydrogens on each face, which extra anions balance (two H₂O in an oxide). Restraints kept it within 21 Å, the anions apart, and each hydrogen on an anion near its face. That potential, with D3's dispersion, laid the sheet on the film and set the stack's height. Then r²SCAN+rVV10 relaxed its atoms for up to about eight steps at Γ, and r²SCAN at one other k-point lined up the sheet and the film's middle by the potentials at their atoms. The insulator's edges are medians over 6 cells of the glass alone, which PET-MAD quenched and r²SCAN relaxed. They are from PBE0 with 1/ε∞ of exact exchange, in one snapshot of PET-MAD's zero-point and 300 K vibrations. The sheet is cut from the 2H crystal, as r²SCAN+rVV10 relaxes that. Its edges are the free sheet's in HSE06, each moved as spin–orbit coupling moves r²SCAN's. The code is our DFT code, but for the crystal, the spin–orbit shifts and the glass's ε∞, which are VASP's.", "check_against_measurements": {"summary": "This method failed its check, against 20 barriers for holes by photoemission on MoS₂ and WS₂ of one or more layers. A change of insulator was 1.31 eV off (root mean square), where 0.5 was allowed and predicting no change gives 1.28. The values were 1.0 eV off, and the worst, one each of TiO₂ and ZnO, 2.5 eV. Three changes of channel on silica were 0.95 eV off, against 0.57. Six conduction edges by internal photoemission were from 0.4 eV too low to 1.4 eV too high. These figures are from before hydrogen was tethered to the anions in the melt. The channel's gap, which the barrier for electrons subtracts, is unchecked, as are the density, the permittivity and the bonds.", "properties": {}}, "caveats": ["The barriers rest on the dipoles of the film's faces, which the potential and the assumed amount of hydrogen set, and the standard errors leave that out. The potential feels no long-range field, and nothing keeps a film unpolarised. So a stack's barriers are for the film's middle, between faces whose own can differ by 2 eV. An insulator that is grown on a sheet may meet it quite differently, and its screening of the sheet's gap isn't included.", "A stack has a gap if r²SCAN gives it over 0.3 eV at its one k-point. The others are averaged in, and the mean is unsound if they are the majority.", "By our own rule, a cell is partly crystallised if its cations' strongest Bragg peak is over half a perfect crystal's. Glassy ones have 0.15 to 0.4 of it, and some lie between.", "The hybrid's gaps of these glasses can miss those of real films by about 2 eV either way. Silica's is 9.9 eV against a measured 8.9 (Afanas'ev and Stesmans, 2000).", "The quick quench leaves defects in some films, such as molecules of water, or silicon with under four anions."], "against_photoemission": "This very pair wasn't compared. In the check's TiO₂ on monolayer MoS₂, the barrier for holes is within 0.1 eV of one group's measured value. In the check's TiO₂ on multilayer MoS₂, the barrier for holes is 2.49 eV above one group's measured value. Those two groups' measurements conflict by about 2.5 eV, once the calculated change with thickness is allowed for. This design may miss by another amount.", "this_stack": {"electron_barrier_ev": 1.707, "hole_barrier_ev": 1.693, "r2scan_gap_at_one_k_point_ev": 2.083}, "mean_of_all_stacks": {"electron_barrier_ev": 2.148, "hole_barrier_ev": 1.252, "percent_with_a_gap": 100.0}, "partly_crystallised": false, "strongest_bragg_peak_of_the_cations": 0.193, "closest_pair_across_without_hydrogen": {"atoms": "S–O", "angstrom": 2.82}, "hydrogens_on_no_anion": 0, "oxygens_with_two_or_more_hydrogens": 0, "quench_ps": 15.0, "structure_from_learned_potential": {"lattice_angstrom": [[11.0, 0.0, 0.0], [-5.5, 9.526, 0.0], [0.0, 0.0, 24.931]], "sites_fractional": [["Mo", 0.1804, 0.6748, 0.0514], ["S", 0.8472, 0.3405, 0.9889], ["S", 0.8466, 0.3418, 0.1136], ["Mo", 0.3466, 0.0078, 0.0518], ["S", 0.0149, 0.6744, 0.9884], ["S", 0.0134, 0.6749, 0.1133], ["Mo", 0.179, 0.1723, 0.0506], ["S", 0.8479, 0.8414, 0.988], ["S", 0.8469, 0.841, 0.1126], ["Mo", 0.3463, 0.508, 0.0507], ["S", 0.0126, 0.1742, 0.9888], ["S", 0.0121, 0.1729, 0.1128], ["Mo", 0.514, 0.8412, 0.0509], ["S", 0.1791, 0.5078, 0.9895], ["S", 0.1802, 0.5076, 0.1136], ["Mo", 0.5152, 0.341, 0.0515], ["S", 0.1816, 0.0073, 0.9884], ["S", 0.1797, 0.0076, 0.1135], ["Mo", 0.681, 0.6743, 0.0501], ["S", 0.3491, 0.3404, 0.9897], ["S", 0.345, 0.3408, 0.1118], ["Mo", 0.8461, 0.0067, 0.0504], ["S", 0.5129, 0.6742, 0.9882], ["S", 0.5145, 0.674, 0.1128], ["Mo", 0.6799, 0.174, 0.0513], ["S", 0.3469, 0.8425, 0.9893], ["S", 0.3482, 0.8419, 0.1138], ["Mo", 0.8479, 0.5081, 0.0505], ["S", 0.5124, 0.173, 0.9896], ["S", 0.5136, 0.175, 0.1141], ["Mo", 0.0144, 0.8413, 0.0507], ["S", 0.6807, 0.5067, 0.988], ["S", 0.6829, 0.5098, 0.1126], ["Mo", 0.0131, 0.3411, 0.0514], ["S", 0.6797, 0.0081, 0.9884], ["S", 0.681, 0.0072, 0.1132], ["O", 0.9986, 0.773, 0.5955], ["O", 0.8451, 0.2792, 0.7754], ["Ti", 0.2701, 0.7706, 0.8426], ["Ti", 0.2898, 0.9006, 0.386], ["O", 0.8807, 0.2035, 0.6337], ["O", 0.8592, 0.2284, 0.316], ["O", 0.9858, 0.9513, 0.8075], ["O", 0.2345, 0.0619, 0.6241], ["Ti", 0.9738, 0.0082, 0.4987], ["O", 0.9522, 0.1204, 0.7332], ["O", 0.1266, 0.4653, 0.5776], ["O", 0.701, 0.4213, 0.5706], ["Ti", 0.8199, 0.9323, 0.7653], ["O", 0.1439, 0.0091, 0.5252], ["O", 0.1932, 0.9102, 0.7559], ["Ti", 0.8756, 0.8243, 0.6328], ["Ca", 0.945, 0.8518, 0.3889], ["O", 0.7841, 0.9736, 0.8385], ["Ti", 0.0692, 0.3516, 0.6315], ["O", 0.8889, 0.8239, 0.4784], ["O", 0.5004, 0.1525, 0.5337], ["Ca", 0.1025, 0.6648, 0.7097], ["Ti", 0.9365, 0.1444, 0.3679], ["Ca", 0.298, 0.7229, 0.4845], ["O", 0.3393, 0.5392, 0.2287], ["O", 0.7596, 0.1828, 0.5445], ["Ti", 0.6422, 0.4915, 0.6268], ["Ti", 0.7449, 0.2688, 0.3804], ["O", 0.7032, 0.3689, 0.3347], ["O", 0.9401, 0.0143, 0.3299], ["Ti", 0.8261, 0.0569, 0.5829], ["O", 0.3543, 0.1245, 0.8437], ["Ti", 0.3654, 0.3822, 0.2342], ["O", 0.9242, 0.6528, 0.7745], ["Ca", 0.5656, 0.2848, 0.264], ["O", 0.5145, 0.399, 0.2044], ["O", 0.458, 0.734, 0.5607], ["Ca", 0.6274, 0.4868, 0.3962], ["Ca", 0.9992, 0.3588, 0.5025], ["O", 0.0377, 0.4573, 0.8637], ["Ti", 0.044, 0.8305, 0.803], ["O", 0.9673, 0.9964, 0.5996], ["O", 0.1888, 0.213, 0.2272], ["O", 0.452, 0.7388, 0.6639], ["O", 0.8686, 0.6149, 0.4093], ["Ti", 0.6822, 0.7725, 0.4655], ["O", 0.5488, 0.0299, 0.6213], ["O", 0.1749, 0.2665, 0.6412], ["Ca", 0.841, 0.4426, 0.833], ["O", 0.7199, 0.8975, 0.6254], ["O", 0.3446, 0.0638, 0.2676], ["O", 0.9222, 0.3791, 0.4134], ["O", 0.5343, 0.8053, 0.453], ["O", 0.3537, 0.2099, 0.7435], ["O", 0.4228, 0.5505, 0.8219], ["Ca", 0.4776, 0.7197, 0.7558], ["O", 0.1738, 0.711, 0.3953], ["Ca", 0.3647, 0.1637, 0.4683], ["O", 0.6995, 0.7288, 0.766], ["Ca", 0.8434, 0.6248, 0.523], ["Ca", 0.6638, 0.0872, 0.8258], ["Ti", 0.5387, 0.3066, 0.7233], ["Ti", 0.2784, 0.4392, 0.3931], ["O", 0.4267, 0.9247, 0.8164], ["O", 0.5506, 0.8126, 0.2712], ["O", 0.6022, 0.2933, 0.6554], ["Ti", 0.4151, 0.9558, 0.2674], ["O", 0.668, 0.9475, 0.7494], ["Ti", 0.181, 0.9036, 0.5848], ["O", 0.914, 0.8716, 0.7026], ["O", 0.5504, 0.1509, 0.7528], ["Ca", 0.6973, 0.1185, 0.6952], ["O", 0.2491, 0.8287, 0.6494], ["O", 0.3088, 0.6706, 0.8869], ["O", 0.3911, 0.3813, 0.421], ["Ti", 0.2034, 0.4921, 0.849], ["Ca", 0.5943, 0.8592, 0.3638], ["O", 0.2279, 0.6508, 0.7863], ["Ti", 0.5518, 0.7036, 0.6119], ["O", 0.7236, 0.6837, 0.5943], ["O", 0.3065, 0.8616, 0.553], ["Ca", 0.6087, 0.0453, 0.476], ["O", 0.9936, 0.0843, 0.4343], ["Ti", 0.7435, 0.602, 0.739], ["O", 0.0225, 0.1828, 0.5417], ["O", 0.3186, 0.2767, 0.5371], ["O", 0.4847, 0.512, 0.6056], ["Ti", 0.0062, 0.2999, 0.7516], ["O", 0.3723, 0.9529, 0.4482], ["O", 0.617, 0.2455, 0.4295], ["Ti", 0.6281, 0.2178, 0.5801], ["Ca", 0.3349, 0.313, 0.8245], ["O", 0.7471, 0.0874, 0.3958], ["O", 0.4416, 0.9416, 0.3395], ["Ca", 0.1337, 0.083, 0.7036], ["O", 0.1918, 0.9891, 0.3793], ["O", 0.3981, 0.3496, 0.3011], ["O", 0.5636, 0.4864, 0.6995], ["O", 0.621, 0.5968, 0.4865], ["O", 0.1265, 0.2915, 0.36], ["O", 0.6648, 0.4298, 0.7759], ["O", 0.8134, 0.6032, 0.6707], ["O", 0.0642, 0.4366, 0.6956], ["O", 0.026, 0.5884, 0.4918], ["O", 0.1214, 0.7983, 0.8613], ["O", 0.6833, 0.2596, 0.8775], ["O", 0.3593, 0.6018, 0.3463], ["Ca", 0.3955, 0.4924, 0.5162], ["O", 0.7766, 0.9562, 0.5147], ["Ti", 0.3708, 0.0533, 0.7855], ["O", 0.1636, 0.3572, 0.7904], ["Ti", 0.1804, 0.1694, 0.579], ["O", 0.2823, 0.7655, 0.2567], ["Ti", 0.4029, 0.8504, 0.6152], ["Ca", 0.1956, 0.1354, 0.3125], ["O", 0.5951, 0.0928, 0.2408], ["O", 0.2287, 0.3631, 0.8931], ["O", 0.7073, 0.7519, 0.3942], ["O", 0.2276, 0.4903, 0.4548], ["Ti", 0.3608, 0.6619, 0.2775], ["Ti", 0.9998, 0.5725, 0.4213], ["H", 0.6809, 0.0946, 0.2504], ["H", 0.9265, 0.3062, 0.2949], ["H", 0.1425, 0.167, 0.1944], ["H", 0.6014, 0.8136, 0.2397], ["H", 0.4862, 0.6037, 0.8504], ["H", 0.1446, 0.295, 0.9113], ["H", 0.6019, 0.2426, 0.8976], ["H", 0.8536, 0.9748, 0.8622]]}, "structure_after_r2scan": {"lattice_angstrom": [[11.0, 0.0, 0.0], [-5.5, 9.526, 0.0], [0.0, 0.0, 24.931]], "sites_fractional": [["Mo", 0.1755, 0.6757, 0.0485], ["S", 0.8434, 0.3426, 0.9861], ["S", 0.8418, 0.3428, 0.1114], ["Mo", 0.3422, 0.0096, 0.0488], ["S", 0.0093, 0.6753, 0.9855], ["S", 0.009, 0.6764, 0.1109], ["Mo", 0.1753, 0.1754, 0.0481], ["S", 0.8428, 0.8425, 0.9845], ["S", 0.8415, 0.8422, 0.1101], ["Mo", 0.3417, 0.5096, 0.0481], ["S", 0.0093, 0.1768, 0.9855], ["S", 0.0073, 0.1738, 0.1106], ["Mo", 0.5089, 0.8428, 0.0476], ["S", 0.1735, 0.5077, 0.9865], ["S", 0.1758, 0.5096, 0.1115], ["Mo", 0.5102, 0.3432, 0.0492], ["S", 0.1763, 0.0094, 0.9854], ["S", 0.1745, 0.0085, 0.111], ["Mo", 0.6758, 0.676, 0.0472], ["S", 0.345, 0.3428, 0.9867], ["S", 0.341, 0.343, 0.1103], ["Mo", 0.8416, 0.0086, 0.0474], ["S", 0.5078, 0.6754, 0.9848], ["S", 0.51, 0.6768, 0.1102], ["Mo", 0.6755, 0.1758, 0.0484], ["S", 0.3413, 0.8434, 0.9857], ["S", 0.3432, 0.8427, 0.1111], ["Mo", 0.843, 0.5097, 0.0481], ["S", 0.5082, 0.1758, 0.9865], ["S", 0.5094, 0.1762, 0.1115], ["Mo", 0.0089, 0.8424, 0.0478], ["S", 0.6757, 0.5081, 0.9851], ["S", 0.6779, 0.5119, 0.1103], ["Mo", 0.009, 0.3426, 0.0491], ["S", 0.6749, 0.0101, 0.9848], ["S", 0.6757, 0.0083, 0.1104], ["O", 0.0013, 0.7795, 0.5999], ["O", 0.823, 0.2695, 0.7696], ["Ti", 0.2631, 0.7595, 0.8427], ["Ti", 0.2959, 0.9075, 0.3866], ["O", 0.8799, 0.1992, 0.6373], ["O", 0.8665, 0.2346, 0.3184], ["O", 0.9664, 0.9247, 0.8168], ["O", 0.2326, 0.0699, 0.6269], ["Ti", 0.976, 0.0107, 0.5007], ["O", 0.9617, 0.1314, 0.7487], ["O", 0.1039, 0.4703, 0.5862], ["O", 0.7035, 0.4265, 0.5728], ["Ti", 0.8274, 0.9387, 0.7694], ["O", 0.1463, 0.0139, 0.5269], ["O", 0.1864, 0.8975, 0.7618], ["Ti", 0.8743, 0.83, 0.6362], ["Ca", 0.9508, 0.8561, 0.391], ["O", 0.7785, 0.9723, 0.8425], ["Ti", 0.0608, 0.3556, 0.6392], ["O", 0.8912, 0.8265, 0.4806], ["O", 0.5057, 0.1577, 0.5349], ["Ca", 0.1077, 0.6703, 0.7093], ["Ti", 0.9406, 0.1465, 0.3698], ["Ca", 0.3029, 0.7307, 0.4851], ["O", 0.3551, 0.5345, 0.2273], ["O", 0.7675, 0.1917, 0.5457], ["Ti", 0.6434, 0.4974, 0.6281], ["Ti", 0.7517, 0.2729, 0.382], ["O", 0.7073, 0.3703, 0.3357], ["O", 0.9449, 0.0171, 0.3314], ["Ti", 0.8293, 0.0598, 0.5835], ["O", 0.3522, 0.1282, 0.8454], ["Ti", 0.37, 0.3707, 0.2313], ["O", 0.9133, 0.638, 0.7728], ["Ca", 0.5663, 0.2751, 0.2663], ["O", 0.5147, 0.3767, 0.2018], ["O", 0.4586, 0.7381, 0.5605], ["Ca", 0.6322, 0.4864, 0.3984], ["Ca", 0.0014, 0.3683, 0.5072], ["O", 0.0314, 0.411, 0.8327], ["Ti", 0.0304, 0.811, 0.8055], ["O", 0.966, 0.9979, 0.5979], ["O", 0.1881, 0.2066, 0.2263], ["O", 0.4543, 0.7437, 0.6636], ["O", 0.8727, 0.6196, 0.411], ["Ti", 0.6865, 0.7755, 0.466], ["O", 0.5544, 0.0311, 0.62], ["O", 0.1722, 0.2745, 0.6421], ["Ca", 0.8344, 0.4327, 0.8297], ["O", 0.724, 0.8985, 0.6272], ["O", 0.3302, 0.0464, 0.2686], ["O", 0.9272, 0.3841, 0.4165], ["O", 0.5375, 0.8067, 0.4538], ["O", 0.3534, 0.2018, 0.7439], ["O", 0.44, 0.5691, 0.8259], ["Ca", 0.4836, 0.7236, 0.7542], ["O", 0.1779, 0.7184, 0.3962], ["Ca", 0.3624, 0.1617, 0.4709], ["O", 0.6995, 0.7268, 0.7643], ["Ca", 0.8495, 0.6306, 0.5257], ["Ca", 0.658, 0.0818, 0.8262], ["Ti", 0.5374, 0.2931, 0.7237], ["Ti", 0.2798, 0.4418, 0.3957], ["O", 0.4207, 0.9243, 0.8246], ["O", 0.5595, 0.8063, 0.2728], ["O", 0.6121, 0.2904, 0.6574], ["Ti", 0.4071, 0.9443, 0.2669], ["O", 0.6713, 0.947, 0.7517], ["Ti", 0.1831, 0.91, 0.5887], ["O", 0.9222, 0.8956, 0.7045], ["O", 0.541, 0.1357, 0.754], ["Ca", 0.6986, 0.1176, 0.6969], ["O", 0.2555, 0.8394, 0.6512], ["O", 0.2859, 0.6453, 0.8854], ["O", 0.3947, 0.3859, 0.4224], ["Ti", 0.2212, 0.4847, 0.8371], ["Ca", 0.5982, 0.8628, 0.3649], ["O", 0.2425, 0.6554, 0.7829], ["Ti", 0.5544, 0.7088, 0.6115], ["O", 0.7255, 0.6874, 0.5944], ["O", 0.3059, 0.8666, 0.5539], ["Ca", 0.6147, 0.0512, 0.4775], ["O", 0.995, 0.0837, 0.4354], ["Ti", 0.7295, 0.5911, 0.7415], ["O", 0.0233, 0.1867, 0.5419], ["O", 0.3196, 0.2814, 0.5387], ["O", 0.4864, 0.5174, 0.6061], ["Ti", 0.0055, 0.314, 0.764], ["O", 0.3807, 0.9584, 0.4485], ["O", 0.6228, 0.25, 0.4306], ["Ti", 0.635, 0.2241, 0.5813], ["Ca", 0.3817, 0.3368, 0.8213], ["O", 0.7503, 0.0903, 0.397], ["O", 0.4425, 0.9384, 0.3388], ["Ca", 0.1376, 0.1077, 0.7065], ["O", 0.1995, 0.9987, 0.3823], ["O", 0.4028, 0.34, 0.2984], ["O", 0.5578, 0.4738, 0.6997], ["O", 0.6274, 0.5989, 0.4862], ["O", 0.1313, 0.293, 0.3618], ["O", 0.6421, 0.4179, 0.7815], ["O", 0.8074, 0.6165, 0.6728], ["O", 0.0535, 0.4372, 0.7037], ["O", 0.0319, 0.5968, 0.4932], ["O", 0.099, 0.76, 0.8618], ["O", 0.6805, 0.2584, 0.878], ["O", 0.3632, 0.598, 0.3469], ["Ca", 0.4048, 0.4965, 0.5149], ["O", 0.7767, 0.9599, 0.5156], ["Ti", 0.3634, 0.0471, 0.7889], ["O", 0.2089, 0.3767, 0.7778], ["Ti", 0.1802, 0.1761, 0.5807], ["O", 0.2868, 0.7521, 0.2563], ["Ti", 0.4055, 0.8551, 0.6147], ["Ca", 0.1956, 0.1355, 0.3132], ["O", 0.5834, 0.081, 0.2378], ["O", 0.2343, 0.355, 0.8847], ["O", 0.7138, 0.7582, 0.3952], ["O", 0.2312, 0.495, 0.4575], ["Ti", 0.3708, 0.6537, 0.2769], ["Ti", 0.0045, 0.5779, 0.4229], ["H", 0.6658, 0.0716, 0.2387], ["H", 0.9322, 0.3104, 0.2961], ["H", 0.1523, 0.1456, 0.1956], ["H", 0.6178, 0.8073, 0.2438], ["H", 0.4872, 0.6238, 0.8573], ["H", 0.1495, 0.275, 0.8978], ["H", 0.5901, 0.2339, 0.8925], ["H", 0.8448, 0.9698, 0.867]]}, "definitions": "The barrier for holes is the channel's valence edge less the insulator's, and that for electrons is the insulator's conduction edge less the channel's. By our own rule, the glass's valence edge passes over one filled level for every 20 anions, which in oxides usually puts it 0.2 to 0.7 eV under the highest, and with nitrogen can put it further. Its conduction edge passes over up to as many empty levels that are spread over fewer than ten atoms.", "run_times": ["r²SCAN and HSE06 on the channel in our DFT code, 2 runs (3 to 12 atoms): 8 to 30 s each on 16 vCPUs (AMD EPYC, Intel Xeon).", "melt, quench and vibrations of the glass with PET-MAD, 6 runs (104 atoms): 1,650 to 1,858 s each on 4 vCPUs (AMD EPYC).", "r²SCAN relaxation of the glass in our DFT code, 6 runs (104 atoms): 216 to 1,390 s each on 16 vCPUs (AMD EPYC, Intel Xeon).", "levels of the glass in our DFT code, once with HSE06 and twice with dielectric-dependent PBE0, 6 runs (104 atoms): 281 to 527 s each on 16 vCPUs (AMD EPYC, Intel Xeon).", "melt and quench of the film with PET-MAD, 16 runs (129 atoms): 1,978 to 2,831 s each on 4 vCPUs (AMD EPYC).", "relaxation of the sheet on the film with PET-MAD and D3, 16 runs (165 atoms): 422 to 698 s each on 4 vCPUs (AMD EPYC).", "r²SCAN+rVV10 relaxation of the stack in our DFT code, 15 runs (165 atoms): 76 to 164 s each on 16 vCPUs (AMD EPYC, Intel Xeon).", "r²SCAN+rVV10 relaxation of the stack in our DFT code, with no result as it stopped with an error, 2 runs: 243 to 334 s each on 16 vCPUs (AMD EPYC)."]}